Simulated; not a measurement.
{"formula": "Cu3Nb2O8", "space_group": "P-1", "property": "dielectric response", "method": {"name": "r²SCAN finite displacements for the vibrations and the Born charges, by forces and Berry phases, and HSE06 perturbation theory for the electronic permittivity, at 0 K, in its magnetic order", "program": "dft", "known_error": "In our tests of this method on magnetic insulators in which HSE06 gave a value, most of them with a U, the electronic permittivity was typically 5% from the measured one (12 crystals, whose mean errors reached 10%), and the static one typically 7% (15, many measured at room temperature, whose mean errors reached 21%)."}, "notes": ["Perturbation theory here doesn't take r²SCAN with spin, so the electronic permittivity is HSE06's, on the same structure.", "The indices and the reflectance, at normal incidence, hold well below the gap and above the vibrations, and the polarisability is by Clausius and Mossotti's relation. A single permittivity is a mean over directions, and the single index and the reflectance follow from the mean electronic permittivity. The principal indices are listed lowest first, and the birefringence is their spread.", "Tensors have x along a and y in the plane of a and b, and a Born tensor is that of the atom at its site's listed position, with a row for each direction of the field. An element's sites are numbered in the structure's order.", "The listed frequencies are harmonic, at Γ and transverse, with each degenerate set given once. Stability away from Γ wasn't calculated.", "The remaining notes are on the crystal's structure and ground state.", "A crystal with this formula and space group has been made, but this one began from another, predicted structure, and needn't have the same arrangement of atoms.", "r²SCAN can choose the wrong magnetic order, or give one to a crystal that really has none."], "caution": "Some of these results are doubtful; see the notes after them.", "structure": {"cell": {"a": 5.714, "b": 5.289, "c": 6.477, "alpha": 79.1, "beta": 95.11, "gamma": 65.28}, "sites": [["Cu", "1a", 0, 0, 0], ["Cu", "2i", 0.2697, 0.154, 0.3383], ["Nb", "2i", 0.3623, 0.367, 0.8364], ["O", "2i", 0.0984, 0.6996, 0.6807], ["O", "2i", 0.2457, 0.1456, 0.0383], ["O", "2i", 0.314, 0.6083, 0.1068], ["O", "2i", 0.3866, 0.1655, 0.6195]], "relaxed_in": "r²SCAN", "starting_structure": "a calculated one from the Open Quantum Materials Database"}, "values": {"static_permittivity": 10.9, "electronic_permittivity": 4.05, "ionic_permittivity": 6.86, "refractive_index": 2.01, "principal_refractive_indices": [1.867, 2.048, 2.114], "birefringence": 0.247, "reflectance_below_the_gap": 0.113, "electronic_polarisability_Å3_per_formula_unit": 20.6, "static_permittivity_tensor": [[8.5, 0.04, 0.55], [0.04, 14.9, 3.32], [0.55, 3.32, 9.37]], "electronic_permittivity_tensor": [[4.1, -0.31, 0.31], [-0.31, 4.19, 0.19], [0.31, 0.19, 3.86]], "born_charges_e": [{"site": "Cu1", "mean": 1.98, "tensor": [[2.83, -0.59, 0.57], [-0.21, 2.33, 0.02], [0.21, -0.17, 0.78]]}, {"site": "Cu2", "mean": 2.06, "tensor": [[1.9, -0.34, 0.07], [-0.78, 1.76, 0.16], [0.45, 0.23, 2.52]]}, {"site": "Nb", "mean": 5.36, "tensor": [[5.1, -0.03, 0.41], [0.07, 5.93, 0.77], [0.31, 0.49, 5.04]]}, {"site": "O1", "mean": -1.94, "tensor": [[-1.85, 1.3, -0.79], [1.21, -2.56, 0.88], [-0.5, 0.58, -1.43]]}, {"site": "O2", "mean": -2.02, "tensor": [[-2.28, -0.62, 0.87], [-0.53, -1.65, 0.24], [0.82, 0.6, -2.13]]}, {"site": "O3", "mean": -2.24, "tensor": [[-3.32, -0.2, -0.76], [-0.04, -2.0, -0.57], [-0.76, -0.3, -1.39]]}, {"site": "O4", "mean": -2.2, "tensor": [[-0.97, 0.19, -0.1], [0.17, -2.65, -1.49], [-0.43, -1.53, -2.99]]}], "infrared_active_frequencies_cm-1": [66, 128, 148, 177, 187, 228, 268, 276, 303, 339, 376, 423, 477, 540, 601, 639, 735, 832], "permittivity_that_each_adds": [0.52, 0.07, 0.8, 1.0, 0.14, 1.17, 0.4, 0.08, 0.03, 0.06, 0.14, 0.14, 0.23, 0.41, 0.72, 0.56, 0.25, 0.16], "other_optical_frequencies_cm-1": [86, 118, 127, 162, 172, 219, 259, 278, 301, 347, 391, 416, 458, 527, 625, 684, 730, 869], "highest_polar_longitudinal_frequency_cm-1": 911}, "measured": ["Measured: highest zone-centre phonon 886 cm⁻¹ (powder, 295 K, Raman).", "Measured: static permittivity 15.1 (polycrystal, 95% dense, Hakki-Coleman microwave resonator)."], "ground_state": {"method": "r²SCAN", "program": "dft", "energy_above_hull_meV_per_atom": 89, "magnetic_order": "antiferromagnetic"}, "notes_on_the_results": {"notes": ["Of the 6.86 that the ions add to the mean permittivity, 1.17 comes from the vibration at 228 cm⁻¹ (kinetic energy 64% O, 19% Nb and 18% Cu), 1.00 from that at 177 cm⁻¹ (47% O and 45% Cu) and 0.80 from that at 148 cm⁻¹ (46% O, 30% Nb and 24% Cu). The lowest vibration that adds 0.1 or more is at 66 cm⁻¹ (65% Cu and 28% O), and adds 0.52. The polar vibrations' mean frequency, weighted by what each adds and taken over inverse squares, is 171 cm⁻¹.", "The lowest optical vibration's kinetic energy is 65% Cu and 28% O, and the highest one's 93% O.", "Where the gap without exact exchange is narrow or closed, as it is here, HSE06's electronic permittivity can be far off.", "The structure's symmetry forbids piezoelectricity.", "For comparison, the crystal was relaxed again and calculated wholly in PBEsol, with a U of 7 eV on Cu. Its volume there is 6.1% smaller. That gives a mean electronic permittivity of 5.29 and a static one of 13.7, with the lowest vibration at 112 cm⁻¹. That relaxation, and any run in PBEsol with phonons or Berry phases, count in this record's times, but not in its values.", "The remaining notes are on the crystal's structure and ground state.", "The crystal's relaxation moved far from the starting structure.", "Another structure of this formula, one from the Materials Project in space group P-1 too but with its atoms arranged differently, lies 60 meV per atom below the crystal.", "Without a U, the gap in r²SCAN of a compound with moments on an open d shell can be several times too narrow."]}, "run_times": {"this_property": ["r²SCAN finite-difference Γ-point phonons with their ground state (26 atoms, 72 k-points, spin-polarised): 1.7 h on 16 vCPUs (AMD EPYC).", "r²SCAN single point with Berry-phase polarisation, 40 runs (26 atoms, 175 k-points, spin-polarised): 5.2 to 17 min each on 16 vCPUs (AMD EPYC), summing to 5.3 h.", "HSE06 single point (26 atoms, 24 k-points, spin-polarised): 2.4 min on 16 vCPUs (AMD EPYC).", "HSE06 DFPT permittivity and Born charges with their ground state (26 atoms, 24 k-points, spin-polarised): 41 min on 32 vCPUs (AMD EPYC).", "PBEsol+U single point, 3 runs (26 atoms, spin-polarised): from 10 s (36 k-points) to 34 s (128 k-points) on 16 vCPUs (AMD EPYC), summing to 54 s.", "PBEsol+U search for the lowest filling of the orbitals (26 atoms, 8 k-points, spin-polarised, light settings): 35 s on 4 vCPUs (AMD EPYC).", "PBEsol+U relaxation, 2 runs (26 atoms, 36 k-points, spin-polarised): 13 s (2 steps) and 41 s (13 steps) on 16 vCPUs (AMD EPYC).", "PBEsol+U single point with band energies, 3 runs (26 atoms, 128 k-points, spin-polarised): from 30 s (bands at 30 k-points) to 48 s (bands at 101 k-points) on 16 vCPUs (AMD EPYC), summing to 1.9 min.", "PBEsol+U DFPT Γ-point phonons, permittivity and Born charges with their ground state (26 atoms, 48 k-points, 64-point k-mesh for the field's response in a reduced basis, spin-polarised): 1.7 h on 16 vCPUs (AMD EPYC).", "Together these used 163 vCPU-hours."]}}